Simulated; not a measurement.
{"formula": "MnAlSi", "space_group": "Pnma", "property": "Seebeck coefficient against doping and temperature", "of": {"carriers": "holes"}, "method": {"name": "Boltzmann equation at a constant relaxation time, on r²SCAN's bands with spin–orbit coupling", "program": "The DFT code and BoltzTraP2 26.3.1", "known_error": "In our tests on 18 doped crystals with gaps under 1 eV in r²SCAN, it missed 76 measured coefficients by 24 μV/K in the median, and nine in ten by under 100."}, "notes": ["BoltzTraP2 interpolated the bands from 241 k-points that symmetry leaves distinct, and misses further points near the edges by about 2 meV.", "Each mass is that of one parabolic band with as many holes and the same conductivity or Seebeck coefficient. Those are of the holes alone, and count the undoped crystal's own among them.", "While one sign of carrier conducts, the coefficient depends on how the relaxation time changes with energy, and not on its length. The second set of values has scattering in proportion to the density of states, which in doped crystals missed measurements by more, nearly always falling short, and sometimes had the wrong sign.", "Doping only moves the Fermi level in the static crystal's bands, which is crude at 10²¹ per cm³. Phonon drag and polarons are left out, and whether the crystal can be so doped or so heated isn't calculated.", "The remaining notes are on the crystal's structure and ground state.", "In an intermetallic compound, boride, carbide or silicide of a transition metal, the gap in r²SCAN can be too wide as well as too narrow."], "caution": "Some of these results are doubtful; see the notes after them.", "values": {"net_doping_per_cm3": [1e+18, 1e+19, 1e+20, 1e+21], "seebeck_coefficient_microvolt_per_K": {"300 K": [634, 436, 239, 62], "600 K": [653, 510, 314, 135], "900 K": [-41, 312, 380, 203]}, "seebeck_coefficient_with_scattering_by_density_of_states_microvolt_per_K": {"300 K": [603, 406, 216, 39], "600 K": [640, 472, 274, 77], "900 K": [154, 372, 315, 122]}, "seebeck_coefficient_by_axis_microvolt_per_K": {"a": {"300 K": [632, 433, 237, 56], "600 K": [678, 502, 305, 123], "900 K": [212, 430, 370, 190]}, "b": {"300 K": [636, 438, 242, 66], "600 K": [667, 511, 315, 132], "900 K": [71, 370, 374, 192]}, "c": {"300 K": [638, 448, 288, 336], "600 K": [-183, 814, 643, 415], "900 K": [-571, -336, 556, 399]}}, "conductivity_over_relaxation_time_1e18_per_ohm_m_s": {"300 K": [0.021, 0.21, 2.1, 18], "600 K": [0.019, 0.18, 1.7, 15], "900 K": [0.16, 0.2, 1.3, 11]}, "conductivity_over_relaxation_time_by_axis_1e18_per_ohm_m_s": {"a": {"300 K": [0.033, 0.33, 3.2, 26], "600 K": [0.027, 0.26, 2.5, 20], "900 K": [0.16, 0.25, 1.8, 15]}, "b": {"300 K": [0.032, 0.32, 3.1, 28], "600 K": [0.028, 0.27, 2.6, 22], "900 K": [0.2, 0.28, 2.0, 17]}, "c": {"300 K": [0.0001, 0.001, 0.0088, 0.17], "600 K": [0.0013, 0.0055, 0.057, 1.0], "900 K": [0.12, 0.071, 0.17, 2.0]}}, "undoped_seebeck_coefficient_microvolt_per_K": {"600 K": -58, "900 K": -94}, "undoped_seebeck_coefficient_with_scattering_by_density_of_states_microvolt_per_K": {"600 K": 209, "900 K": 112}, "undoped_seebeck_coefficient_by_axis_microvolt_per_K": {"a": {"600 K": 343, "900 K": 166}, "b": {"600 K": 76, "900 K": 20}, "c": {"600 K": -890, "900 K": -582}}, "undoped_conductivity_over_relaxation_time_1e18_per_ohm_m_s": {"600 K": 0.0064, "900 K": 0.16}, "undoped_conductivity_over_relaxation_time_by_axis_1e18_per_ohm_m_s": {"a": {"600 K": 0.0064, "900 K": 0.15}, "b": {"600 K": 0.0084, "900 K": 0.2}, "c": {"600 K": 0.0044, "900 K": 0.13}}, "undoped_carriers_of_each_sign_per_cm3": {"600 K": 1.8e+17, "900 K": 5.4e+18}, "fermi_level_below_the_valence_band_top_eV": {"300 K": [-0.13, -0.07, 0.0, 0.11], "600 K": [-0.31, -0.19, -0.07, 0.08], "900 K": [-0.39, -0.33, -0.17, 0.03]}, "conductivity_mass_in_electron_masses": {"300 K": [1.3, 1.3, 1.3, 1.6], "600 K": [1.6, 1.6, 1.6, 1.9], "900 K": [2.1, 2.1, 2.2, 2.5]}, "seebeck_mass_in_electron_masses": {"300 K": [3.0, 3.0, 2.9, 2.1], "600 K": [2.7, 2.7, 2.6, 2.6], "900 K": [3.1, 3.1, 3.1, 3.3]}, "highest_power_factor_over_relaxation_time_1e10_W_per_m_K2_s": {"300 K": 14, "600 K": 27, "900 K": 47}, "doping_at_that_power_factor_per_cm3": {"300 K": 2e+20, "600 K": 6e+20, "900 K": 1e+21}, "seebeck_coefficient_at_that_power_factor_microvolt_per_K": {"300 K": 169, "600 K": 165, "900 K": 203}, "gap_of_these_bands_eV": 0.82}, "structure": {"cell": {"a": 6.014, "b": 3.022, "c": 7.819}, "sites": [["Mn", "4c", 0.1238, 0.25, 0.2446], ["Al", "4c", 0.1275, 0.25, 0.5877], ["Si", "4c", 0.1246, 0.25, 0.9047]], "relaxed_in": "r²SCAN", "starting_structure": "a calculated one from the Open Quantum Materials Database"}, "ground_state": {"method": "r²SCAN", "program": "dft", "energy_above_hull_meV_per_atom": 62, "magnetic_order": "none"}, "notes_on_the_results": {"notes": ["The undoped crystal's own electrons and holes change the coefficient by 10 μV/K or more up to 10¹⁸ per cm³ at 600 K and up to 10¹⁹ at 900 K, and the second set's often at heavier doping and lower temperature too. Those values, of which some even have their sign reversed, hang on the gap, and on giving electrons and holes the same relaxation time.", "The bands have a gap of 0.82 eV, against a gap of 0.82 eV without spin–orbit coupling.", "Within 0.3 eV of their top, the valence bands have maxima at Γ (one valley), at the zone-boundary point k = (0, 0, 0.5) (one valley, 0.01 eV lower), at a point near k = (0, 0.38, 0) (2 valleys, 0.21 eV lower), at the zone-boundary point k = (0.5, 0, 0) (one valley, 0.26 eV lower) and further off at other points. Here k is in the reciprocal axes of the conventional cell. Valleys with a barrier of under 15 meV between them count as one.", "The undoped values hang on the gap, and the coefficient above all on the assumption that electrons and holes have the same relaxation time. At 600 and 900 K the two sets disagree even in its sign, so the bands alone don't settle it. At 300 K the gap is too wide for the sums to give them.", "The values without an axis are for grains of all orientations side by side. It can conduct under 5% as well along c as it does at best, so the coefficient there is of little use, and a few carriers of the other sign can set it.", "The highest power factor is sought among the dopings of 10¹⁷ to 10²¹ per cm³ that give the coefficient the carriers' own sign, and leave the Fermi level within 0.5 eV of the gap. At 900 K it is still rising at one of those limits.", "The remaining notes are on the crystal's structure and ground state.", "The crystal lies 62 meV per atom above another structure of this formula, one from our own calculations in space group P4/nmm."]}, "run_times": {"this_property": ["r²SCAN+SOC single point with band energies, 3 runs (12 atoms, 120 k-points): from 7 s (bands at 7 k-points) to 25 s (bands at 214 k-points) on 16 vCPUs, summing to 45 s.", "BoltzTraP2, band interpolation and Boltzmann transport (12 atoms, 16 bands, 241 irreducible k-points): 7 s on 4 vCPUs (Intel Xeon).", "BoltzTraP2, band interpolation and search for valleys (12 atoms, 16 bands, 241 irreducible k-points): 5 s on 4 vCPUs (Intel Xeon).", "Together these used 13 vCPU-minutes."]}}